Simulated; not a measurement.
{"formula": "CrTiSnO6", "space_group": "P4_2nm", "property": "dielectric response", "method": {"name": "r²SCAN+U (U = 1 eV on Cr and 1.4 eV on Ti) finite displacements for the vibrations and the Born charges, by forces and Berry phases, and HSE06 perturbation theory for the electronic permittivity, at 0 K, in its magnetic order", "program": "dft", "known_error": "In our tests of this method on magnetic insulators in which HSE06 gave a value, most of them with a U, the electronic permittivity was typically 5% from the measured one (12 crystals, whose mean errors reached 10%), and the static one typically 7% (15, many measured at room temperature, whose mean errors reached 21%)."}, "notes": ["Perturbation theory here doesn't take r²SCAN with spin, so the electronic permittivity is HSE06's, on the same structure.", "The indices and the reflectance, at normal incidence, hold well below the gap and above the vibrations, and the polarisability is by Clausius and Mossotti's relation. A single permittivity is a mean over directions, and the single index and the reflectance follow from the mean electronic permittivity. The principal indices are listed lowest first, and the birefringence is their spread.", "Tensors have x along a and y in the plane of a and b, and a Born tensor is that of the atom at its site's listed position, with a row for each direction of the field. An element's sites are numbered in the structure's order.", "The listed frequencies are harmonic, at Γ and transverse, with each degenerate set given once, and a negative one is imaginary. Stability away from Γ wasn't calculated.", "The values leave out spin–orbit coupling.", "The remaining notes are on the crystal's structure and ground state.", "r²SCAN+U can choose the wrong magnetic order, or give one to a crystal that really has none."], "caution": "Some of these results are doubtful; see the notes after them.", "values": {"static_permittivity": null, "electronic_permittivity": 6.04, "ionic_permittivity": null, "refractive_index": 2.46, "principal_refractive_indices": [2.453, 2.46, 2.46], "birefringence": 0.007, "reflectance_below_the_gap": 0.178, "electronic_polarisability_Å3_per_formula_unit": 14.4, "static_permittivity_tensor": null, "electronic_permittivity_tensor": [[6.05, 0, 0], [0, 6.05, 0], [0, 0, 6.02]], "born_charges_e": [{"site": "Cr", "mean": 5.73, "tensor": [[5.74, -1.35, 0], [-1.35, 5.74, 0], [0, 0, 5.7]]}, {"site": "Ti", "mean": 6.91, "tensor": [[7.0, -0.49, 0], [-0.49, 7.0, 0], [0, 0, 6.75]]}, {"site": "Sn", "mean": 4.78, "tensor": [[4.77, 0, 0], [0, 4.77, 0], [0, 0, 4.79]]}, {"site": "O1", "mean": -2.65, "tensor": [[-2.18, -0.69, 0.46], [-0.69, -2.18, 0.46], [0.02, 0.02, -3.59]]}, {"site": "O2", "mean": -3.0, "tensor": [[-3.21, -1.77, 0.88], [-1.77, -3.21, 0.88], [0.53, 0.53, -2.59]]}, {"site": "O3", "mean": -3.05, "tensor": [[-3.36, -1.95, -0.38], [-1.95, -3.36, -0.38], [-0.36, -0.36, -2.44]]}], "infrared_active_frequencies_cm-1": [-13, 133, 152, 233, 257, 296, 309, 335, 341, 368, 387, 409, 418, 472, 479, 515, 526, 570, 585, 622, 714, 752], "permittivity_that_each_adds": null, "other_optical_frequencies_cm-1": [140, 165, 230, 257, 271, 333, 360, 396, 428, 495, 570, 602, 676, 707, 792], "highest_polar_longitudinal_frequency_cm-1": 822}, "structure": {"cell": {"a": 4.584, "c": 9.134}, "sites": [["Cr", "2a", 0, 0, 0], ["Ti", "2a", 0, 0, 0.3295], ["Sn", "2a", 0, 0, 0.6675], ["O", "4c", 0.1868, 0.1868, 0.166], ["O", "4c", 0.1991, 0.1991, 0.8433], ["O", "4c", 0.2078, 0.2078, 0.4952]], "relaxed_in": "r²SCAN+U (U = 1 eV on Cr and 1.4 eV on Ti)", "starting_structure": "a calculated one from the Alexandria database"}, "ground_state": {"method": "r²SCAN+U", "program": "dft", "energy_above_hull_meV_per_atom": 67, "magnetic_order": "ferromagnetic", "kind_of_order_is_decided_in_this_method": false}, "notes_on_the_results": {"notes": ["Those differ slightly, which adds to the error of any difference between the runs, and can by itself fail a check.", "The static permittivity is too unsure to count as a result. A polar vibration, at 13i cm⁻¹, is too near zero to tell whether the crystal would distort, since for such a vibration a real frequency under 39 cm⁻¹ can't be told from an imaginary one. From the electrons and the real vibrations alone, the static permittivity would be 53.6 in the plane of a and b and 24.7 along c, with a mean of 44.0. That leaves out a polar vibration that came out imaginary or at zero, so a real crystal's value may be far higher for a field along that vibration's dipole.", "The lowest optical vibration's kinetic energy is 40% O, 37% Ti and 21% Sn, and the highest one's 99% O.", "By site, the lowest vibration's kinetic energy is 37% Ti, 21% Sn, 17% O2 and 15% O1.", "Where the gap without exact exchange is narrow or closed, as it is here, HSE06's electronic permittivity can be far off.", "For comparison, the crystal was relaxed again and calculated wholly in PBEsol, with a U of 2.8 eV on Cr. Its volume there is 0.2% smaller. Its gap on the k-mesh is then 0.42 eV. That gives a mean electronic permittivity of 9.23 and a static one of 157, with the lowest vibration at 69 cm⁻¹. That relaxation, and any run in PBEsol with phonons or Berry phases, count in this record's times, but not in its values.", "The remaining notes are on the crystal's structure and ground state.", "The magnetic order is undecided, since the lowest states are too close to rank with confidence.", "The gap depends on the order: in r²SCAN+U and on the same k-points, another state, with opposed spins and no net moment, has a gap that is 0.28 eV wider.", "In our tests on oxides of tetravalent or pentavalent Cr, so narrow a gap in r²SCAN with a U was typically a quarter of HSE06's. So it may be several times too narrow, though the only one that we could set against measurement was too wide."]}, "run_times": {"this_property": ["r²SCAN+U finite-difference Γ-point phonons with their ground state (18 atoms, 192 k-points, spin-polarised): 8.6 min on 16 vCPUs (AMD EPYC).", "r²SCAN+U single point with Berry-phase polarisation, 22 runs (18 atoms, 256 k-points, spin-polarised): 19 to 65 s each on 16 vCPUs (AMD EPYC), summing to 15 min.", "HSE06 single point (18 atoms, 75 k-points, spin-polarised): 3.3 min on 16 vCPUs (AMD EPYC).", "HSE06 DFPT permittivity and Born charges with their ground state (18 atoms, 75 k-points, further k-points of its own for the field's response, spin-polarised): 5.8 min on 32 vCPUs (AMD EPYC).", "r²SCAN+U finite-difference Γ-point phonons with their ground state (18 atoms, 810 k-points, spin-polarised): 48 min on 16 vCPUs (AMD EPYC).", "PBEsol+U single point, 10 runs (18 atoms, spin-polarised): from 9 s (32 k-points, light settings) to 37 s (75 k-points) on 4 vCPUs (AMD EPYC), summing to 3.0 min.", "PBEsol+U search for the lowest filling of the orbitals, 2 runs (18 atoms, 18 k-points, spin-polarised, light settings): 7 to 47 s each on 4 vCPUs (AMD EPYC).", "PBEsol+U relaxation (18 atoms, 100 k-points, spin-polarised, 5 steps): 13 s on 16 vCPUs (AMD EPYC).", "PBEsol+U single point with band energies (18 atoms, 192 k-points, bands at 73 k-points, spin-polarised): 20 s on 16 vCPUs (AMD EPYC).", "PBEsol+U single point with band energies, 2 runs (18 atoms, 192 k-points, bands at 6 k-points, spin-polarised): 24 to 26 s each on 4 vCPUs (AMD EPYC).", "PBEsol+U DFPT Γ-point phonons, permittivity and Born charges with their ground state (18 atoms, 192 k-points, further k-points of its own for the field's response, spin-polarised): 3.4 min on 16 vCPUs (AMD EPYC).", "PBEsol+U DFPT Γ-point phonons with their ground state (18 atoms, 810 k-points, spin-polarised): 7.0 min on 16 vCPUs (AMD EPYC).", "Together these used 26 vCPU-hours."]}}